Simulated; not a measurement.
{"material": "amorphous Si₄₀Al₃₃Hf₂₇ oxide", "family": "amorphous high-κ oxides", "design": {"base": "Al", "second": "Si", "second_percent": 40, "third": "Hf", "third_percent": 27, "fourth": null, "fourth_percent": 0, "nitrogen": 0}, "nominal_atomic_percent": {"Al": 11.64, "Hf": 9.52, "O": 64.73, "Si": 14.11}, "method": "One cell of this glass, which learned potentials quenched from the melt and DFT then relaxed. One cell's values scatter about the glass's. Springs kept the hot anions from pairing. So fast a quench leaves more disorder than a real glass has, and the composition may really crystallise or unmix. VASP then calculated the cells in r²SCAN+rVV10 at one k-point, without spin. A cell counts as relaxed if no force is over 0.15 eV/Å. A learned potential proposes how the ions follow a strain or a field, and directions in which it slides are pinned. That can leave one cell's modulus a fifth too high. The moduli are Voigt's averages, an upper bound. Neighbours are counted within 1.32 times the cation's usual distance to its three nearest anions, and their means are over the cations. The mean bond length averages each kind of bond's median. The formation energy is from the elements' crystals and molecules, whose runs had their own cutoff and k-meshes, with no correction. The electrons' responses are plain r²SCAN's. The spectrum is of independent electrons on a finer mesh, with the empty bands raised by HSE06's shift. Tauc's line is fitted where α is 30,000 to 200,000 per cm, and no gap is given where it ends well below the cells' lowest transitions. The index is at 633 nm, from ε∞ in a finite field, with that spectrum's dispersion.", "check_against_measurements": {"summary": "Against measurements on dense films and bulk glasses of oxides and oxynitrides, this method's mean error, and its root-mean-square error in a change, were: density 1% low and 5% (45 cases); Young's modulus 18% low and 21% (29 cases); index 1% high and 3% (34 cases); dielectric constant κ 3% low and 37% (76 cases); Tauc gap 13% low and 23% (31 cases, and 1 with no value). Over amorphous materials of all sorts, they were 1% high and 2% for 50 bond lengths, and 1% high and 13% for 53 coordination numbers. No formation energy or thermal conductivity was compared.", "properties": {"density": {"bar": "met", "least_change_taken_as_resolved": "12%"}, "Young's modulus": {"bar": "missed, with an error in a change of 21% (23% among films), against a bar of 11% and 64% for predicting no change", "least_change_taken_as_resolved": "26%"}, "refractive index": {"bar": "missed, with an error in a change of 4.1% among films, against a bar of 3.5% and 19% for predicting no change", "least_change_taken_as_resolved": "7%"}, "dielectric constant κ": {"bar": "missed, with an error in a change of 37% (45% among films), against a bar of 15% and 90% for predicting no change", "least_change_taken_as_resolved": "57%"}, "Tauc gap": {"bar": "missed, with an error in a change of 23%, against a bar of 9% and 39% for predicting no change", "least_change_taken_as_resolved": "26%"}, "mean bond length": {"bar": "missed, with an error in a change of 2.7% among films, against a bar of 2% and 22% for predicting no change", "least_change_taken_as_resolved": "4%"}, "mean coordination number": {"bar": "missed, with an error in a change of 13% (15% among films), against a bar of 10% and 69% for predicting no change", "least_change_taken_as_resolved": "17%"}}}, "atoms_in_the_cell": {"Al": 10, "Hf": 10, "O": 63, "Si": 14}, "density_g_per_cm3": 4.783, "youngs_modulus_gpa": 122.387, "mean_coordination": 4.941, "mean_bond_length_angstrom": 1.867, "formation_energy_ev_per_atom": -3.206, "bulk_modulus_gpa": 84.013, "shear_modulus_gpa": 48.674, "failures": [], "structure_from_the_learned_potential": {"cubic_cell_side_angstrom": 10.644, "positions_angstrom": {"Al": [[0.016, 3.876, 2.267], [1.092, 6.256, 0.106], [10.221, 1.839, 0.439], [6.372, 6.257, 2.077], [0.746, 9.722, 10.257], [7.84, 8.044, 4.781], [1.553, 0.912, 2.422], [1.817, 6.09, 2.902], [8.323, 4.368, 0.288], [2.773, 6.116, 8.359]], "Hf": [[6.716, 0.756, 3.43], [4.008, 7.596, 0.586], [6.696, 8.941, 10.368], [10.296, 0.853, 8.213], [0.087, 8.937, 4.554], [2.958, 10.452, 4.665], [4.932, 1.079, 7.855], [9.399, 6.504, 2.728], [7.757, 4.353, 4.73], [5.122, 7.382, 7.463]], "O": [[1.661, 8.98, 5.762], [5.992, 4.437, 5.67], [10.33, 7.537, 7.603], [3.569, 3.915, 4.88], [1.227, 9.849, 8.336], [2.963, 6.484, 4.156], [3.957, 6.669, 9.531], [8.235, 0.295, 2.219], [8.902, 9.358, 5.543], [4.944, 0.175, 4.499], [7.867, 1.106, 4.986], [9.657, 9.635, 9.289], [7.091, 3.001, 0.521], [8.336, 8.574, 0.855], [8.422, 0.579, 7.535], [3.24, 10.527, 6.765], [2.954, 7.853, 7.636], [3.847, 5.442, 7.063], [0.104, 2.759, 7.796], [2.452, 6.526, 1.281], [1.05, 3.063, 5.365], [7.457, 6.448, 3.738], [0.356, 2.092, 2.068], [4.968, 7.244, 2.723], [1.474, 5.507, 9.266], [9.519, 7.059, 5.109], [5.462, 1.788, 2.176], [4.835, 9.513, 0.672], [9.746, 3.527, 0.76], [7.258, 3.05, 3.271], [0.287, 5.198, 6.536], [5.65, 8.721, 8.724], [4.339, 2.755, 7.027], [9.129, 8.63, 3.154], [2.85, 0.697, 1.331], [8.031, 5.7, 1.384], [6.738, 9.333, 4.075], [6.383, 2.103, 8.761], [5.906, 10.401, 6.715], [6.592, 8.005, 6.101], [10.443, 0.513, 6.114], [8.368, 4.78, 9.295], [6.871, 0.252, 10.507], [0.689, 0.937, 10.063], [5.601, 4.649, 1.996], [9.545, 4.648, 3.489], [4.401, 8.415, 5.319], [0.202, 7.725, 10.222], [3.926, 0.59, 9.49], [8.229, 7.412, 9.101], [6.185, 5.945, 8.237], [9.068, 3.481, 5.864], [3.184, 9.031, 3.255], [1.041, 10.397, 3.646], [10.538, 10.05, 1.253], [0.601, 7.322, 3.334], [0.21, 5.595, 1.513], [2.56, 1.724, 3.784], [8.92, 1.685, 9.856], [1.645, 4.245, 3.116], [2.49, 9.181, 10.634], [6.017, 7.181, 0.549], [8.383, 5.848, 6.932]], "Si": [[9.741, 8.061, 9.043], [3.547, 10.466, 0.202], [9.071, 9.626, 1.806], [6.204, 3.181, 1.976], [9.865, 6.39, 6.56], [7.74, 5.939, 8.438], [8.815, 0.305, 6.009], [7.3, 1.687, 9.983], [3.908, 7.715, 3.852], [2.244, 3.248, 4.318], [4.474, 4.146, 6.216], [10.591, 3.569, 6.436], [2.265, 9.286, 7.269], [5.741, 9.479, 5.407]]}}, "structure_relaxed_by_dft": {"cubic_cell_side_angstrom": 10.626, "positions_angstrom": {"Al": [[0.013, 3.874, 2.285], [1.115, 6.258, 0.142], [10.27, 1.976, 0.341], [6.389, 6.258, 2.076], [0.803, 9.705, 10.226], [7.742, 7.99, 4.792], [1.351, 0.725, 2.319], [1.797, 6.091, 2.918], [8.341, 4.416, 0.299], [2.785, 6.094, 8.374]], "Hf": [[6.699, 0.753, 3.379], [4.031, 7.61, 0.613], [6.745, 8.953, 10.378], [10.289, 0.82, 8.186], [10.617, 8.984, 4.735], [2.933, 10.412, 4.59], [4.925, 1.074, 7.839], [9.425, 6.542, 2.795], [7.72, 4.332, 4.711], [5.095, 7.397, 7.506]], "O": [[1.692, 8.942, 5.753], [5.95, 4.424, 5.64], [10.314, 7.523, 7.572], [3.514, 3.854, 4.884], [1.242, 9.838, 8.315], [2.984, 6.439, 4.153], [3.976, 6.677, 9.529], [8.284, 0.309, 2.23], [8.717, 9.279, 5.638], [4.93, 0.199, 4.449], [7.831, 1.084, 4.963], [9.658, 9.623, 9.276], [7.149, 3.017, 0.525], [8.428, 8.584, 0.865], [8.39, 0.636, 7.552], [3.253, 10.527, 6.733], [2.964, 7.852, 7.649], [3.826, 5.43, 7.059], [0.139, 2.699, 7.72], [2.475, 6.543, 1.303], [0.969, 3.019, 5.27], [7.434, 6.437, 3.741], [0.291, 2.074, 2.03], [4.979, 7.233, 2.72], [1.484, 5.488, 9.288], [9.458, 7.043, 5.101], [5.457, 1.766, 2.087], [4.877, 9.531, 0.706], [9.83, 3.647, 0.688], [7.212, 3.007, 3.269], [0.267, 5.166, 6.509], [5.692, 8.754, 8.732], [4.322, 2.749, 7.031], [9.161, 8.667, 3.199], [2.777, 0.653, 1.343], [8.055, 5.736, 1.397], [6.697, 9.299, 4.033], [6.371, 2.112, 8.746], [5.917, 10.396, 6.673], [6.475, 7.949, 6.07], [10.366, 0.311, 6.073], [8.35, 4.759, 9.27], [6.935, 0.284, 10.509], [0.702, 0.943, 10.027], [5.621, 4.65, 1.968], [9.498, 4.626, 3.49], [4.323, 8.469, 5.269], [0.244, 7.726, 10.197], [3.945, 0.604, 9.496], [8.236, 7.389, 9.098], [6.16, 5.944, 8.245], [9.006, 3.452, 5.866], [3.161, 8.993, 3.166], [0.974, 10.33, 3.695], [0.035, 10.038, 1.306], [0.612, 7.312, 3.447], [0.241, 5.653, 1.584], [2.496, 1.659, 3.739], [8.951, 1.74, 9.804], [1.644, 4.221, 3.083], [2.544, 9.155, 10.586], [6.051, 7.209, 0.564], [8.348, 5.836, 6.916]], "Si": [[9.745, 8.044, 9.033], [3.572, 10.463, 0.231], [9.148, 9.635, 1.838], [6.197, 3.171, 1.943], [9.834, 6.362, 6.54], [7.715, 5.924, 8.427], [8.692, 0.259, 6.034], [7.326, 1.72, 9.952], [3.885, 7.696, 3.825], [2.212, 3.181, 4.263], [4.435, 4.133, 6.201], [10.548, 3.539, 6.38], [2.293, 9.283, 7.245], [5.689, 9.485, 5.36]]}}, "run_times": ["melt and quench on the learned potential PET-MAD-S 1.6 (with VASP's single points, to correct its pressure), 6 runs (97 to 102 atoms): 4,278 to 4,671 s each on 4 vCPUs (AMD EPYC).", "r²SCAN+rVV10 relaxation in VASP, 6 runs (97 to 102 atoms): 226 to 598 s each on 16 vCPUs (AMD EPYC, Intel Xeon).", "r²SCAN response to a field in VASP, 4 runs (99 to 102 atoms): 719 to 2,348 s each on 16 vCPUs (AMD EPYC, Intel Xeon).", "r²SCAN+rVV10 force constants in VASP, 4 runs (99 to 102 atoms): 577 to 912 s each on 16 vCPUs (AMD EPYC).", "r²SCAN+rVV10 elastic constants in VASP, 6 runs (97 to 102 atoms): 557 to 1,780 s each on 16 vCPUs (AMD EPYC, Intel Xeon).", "HSE06 levels in VASP, 4 runs (99 to 102 atoms): 119 to 244 s each on 16 vCPUs (AMD EPYC, Intel Xeon).", "r²SCAN optical spectrum in VASP, 4 runs (99 to 102 atoms): 475 to 1,101 s each on 16 vCPUs (AMD EPYC, Intel Xeon)."]}